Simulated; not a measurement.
{"formula": "GaAlAs2", "space_group": "P-4m2", "property": "a dopant's or impurity's charge states, levels and formation energy", "of": {"defect": "Ag on Al's site"}, "series": ["Guests on Al's site in GaAlAs2 (P-4m2)", "Ag on Al's site in different crystals"], "results": {"r²SCAN": {"method": {"name": "r²SCAN supercell at one k-point, searched from several starting structures in PBEsol, corrected for its size, and set against HSE06's band edges, with the energies of the states that are stable or nearly so from a larger supercell of 96 atoms at four k-points", "program": "VASP 6.6.1 for the supercells and the alignment of the band edges, and our DFT code for the host's permittivities, gap in HSE06 and competing phases, with our own scripts for the search, the relaxations and the size correction", "known_error": "As it's run here, against 33 measured levels of 4d and 5d metals on a site (21 in Si or Ge), this method was 0.18 eV off on average, or 14% of the gap (35% at worst), and mostly too high, where guessing mid-gap is 26% off. Any that it didn't find in the gap (5) count as at its edge. That passed our mark. The tests of the method as it's run here weren't blind: the calculation, and our rules for which values count, were refined after results on those cases had been seen, though nothing was fitted to them. Formation energies were checked only for 8 interstitial 3d metals in Si, and were 0.43 eV (16%) from measured ones on average, and mostly too low.", "formation_energies": "They are VASP's, all raised by 0.02 eV, which is our DFT code's difference from it on single points at a charge of −1, each with its own elements. That is because VASP's PAW files here are lighter."}, "values": {"host_band_gap_in_HSE06_eV": 1.85, "stable_charges": [0, -1, -2], "further_charges_may_be_stable": true, "transition_levels": [{"charges": "0/-1", "above_valence_band_eV": 0.37, "below_conduction_band_eV": 1.48}, {"charges": "-1/-2", "above_valence_band_eV": 0.93, "below_conduction_band_eV": 0.91}], "formation_energy_with_fermi_level_at_valence_band_top_eV": {"0": 2.07, "-1": 2.44, "-2": 3.37}, "formation_energy_with_fermi_level_in_mid_gap_eV": 1.52, "growth_for_these_energies": {"favours_the_defect": "most", "chemical_potentials_from_elements_at_0_K_eV": {"Ag": 0.0, "Al": -1.25}, "in_equilibrium_with": ["elemental Ag", "elemental As", "solid AlAs from the Materials Project"]}, "unpaired_electrons": {"0": 2, "-1": 1, "-2": 0}, "capture_of_a_carrier": {"check_of_the_relaxation_energy": {"method": "r²SCAN in VASP, on its own structures, corrected for each cell's size", "in_the_first_supercell_at_one_k_point_eV": 0.09, "in_96_atoms_with_four_k_points_eV": 0.1}, "charge_before": -2, "captures": "hole", "zero_phonon_line_eV": 0.93, "relaxation_energy_eV": 0.09, "mean_phonon_energy_meV": null, "huang_rhys_factor": null, "classical_barrier_to_nonradiative_capture_eV": null, "emission_peak_if_radiative_eV": 0.84, "emission_width_at_300_K_eV": 0.16}}, "bader_charges": {"method": "Bader's partition of r²SCAN's density in our DFT code, on VASP's structures and spins, in units of e. They are usually much smaller than formal charges.", "by_the_cell's_charge": {"0": {"guest": 0.11, "atom_that_it_replaces": 2.11, "nearest_neighbours": [{"element": "As", "count": 4, "mean_charge": -0.98, "in_the_perfect_crystal": -1.45}]}, "−1": {"guest": 0.09, "atom_that_it_replaces": 2.11, "nearest_neighbours": [{"element": "As", "count": 4, "mean_charge": -1.05, "in_the_perfect_crystal": -1.45}]}, "−2": {"guest": 0.05, "atom_that_it_replaces": 2.11, "nearest_neighbours": [{"element": "As", "count": 4, "mean_charge": -1.12, "in_the_perfect_crystal": -1.45}]}}}, "second_code": {"method": "Our DFT code repeated the stable states in r²SCAN as single points on VASP's structures and spins, with its own PAW files and its own energies of the elements. It then searched each for a lower electronic state, with the spin free and the atoms held. The structures, the band edges, any change in a larger supercell and any hydrogen-like estimate are taken from the first calculation, so those aren't checked.", "levels_above_valence_band": {"(0/−1)": {"VASP_eV": 0.37, "dft_eV": 0.36, "difference_as_percent_of_the_gap": -0.1}, "(−1/−2)": {"VASP_eV": 0.93, "dft_eV": 0.93, "difference_as_percent_of_the_gap": -0.1}}, "formation_energy_from_the_elements_in_mid_gap": {"VASP_eV": 2.75, "dft_eV": 2.77, "difference_as_percent": 0.6}, "search_by_charge": {"0": "It found no state more than 0.05 eV lower.", "−1": "It found no state more than 0.05 eV lower.", "−2": "It found no state more than 0.05 eV lower."}}}, "HSE06": {"method": {"name": "HSE06 supercell at one k-point, with the atoms relaxed from where r²SCAN left them after a search in PBEsol, and corrected for its size, with r²SCAN's changes of energy in a larger supercell of 96 atoms at four k-points", "program": "Our DFT code, after the semilocal runs in VASP 6.6.1, with our own scripts for the search, the relaxations and the size correction", "known_error": "As it's run here, against 33 measured levels of 4d and 5d metals on a site (21 in Si or Ge), this method was 0.12 eV off on average, or 10% of the gap (32% at worst), and mostly too high, where guessing mid-gap is 26% off. Any that it didn't find in the gap (6) count as at its edge. That passed our mark. The tests of the method as it's run here weren't blind: the calculation, and our rules for which values count, were refined after results on those cases had been seen, though nothing was fitted to them."}, "values": {"host_band_gap_eV": 1.85, "stable_charges": [1, 0, -1, -2], "transition_levels": [{"charges": "+1/0", "above_valence_band_eV": 0.03, "below_conduction_band_eV": 1.82}, {"charges": "0/-1", "above_valence_band_eV": 0.49, "below_conduction_band_eV": 1.36}, {"charges": "-1/-2", "above_valence_band_eV": 0.84, "below_conduction_band_eV": 1.01}], "capture_of_a_carrier": {"check_of_the_relaxation_energy": {"method": "r²SCAN in VASP, on its own structures, corrected for each cell's size", "in_the_first_supercell_at_one_k_point_eV": 0.13, "in_96_atoms_with_four_k_points_eV": 0.1}, "charge_before": -1, "captures": "electron", "zero_phonon_line_eV": 1.01, "relaxation_energy_eV": 0.13, "mean_phonon_energy_meV": 33, "huang_rhys_factor": 3.9, "classical_barrier_to_nonradiative_capture_eV": 1.48, "emission_peak_if_radiative_eV": 0.88, "emission_width_at_300_K_eV": 0.21}}}, "DD-RSH-CAM": {"method": {"name": "DD-RSH-CAM supercell at one k-point, with the atoms relaxed from where r²SCAN left them after a search in PBEsol, and corrected for its size, with r²SCAN's changes of energy in a larger supercell of 96 atoms at four k-points", "program": "Our DFT code, after the semilocal runs in VASP 6.6.1, with our own scripts for the search, the relaxations and the size correction", "known_error": "As it's run here, against 31 measured levels of 4d and 5d metals on a site (21 in Si or Ge), this method was 0.17 eV off on average, or 13% of the gap (32% at worst), and mostly too high, where guessing mid-gap is 25% off. Any that it didn't find in the gap (6) count as at its edge. That passed our mark. It gave no value for 2 more. The tests of the method as it's run here weren't blind: the calculation, and our rules for which values count, were refined after results on those cases had been seen, though nothing was fitted to them."}, "values": {"host_band_gap_eV": 2.01, "stable_charges": null, "transition_levels": [{"charges": "+1/0", "above_valence_band_eV": null, "below_conduction_band_eV": null}, {"charges": "0/-1", "above_valence_band_eV": 0.56, "below_conduction_band_eV": 1.46}, {"charges": "-1/-2", "above_valence_band_eV": 0.89, "below_conduction_band_eV": 1.12}], "capture_of_a_carrier": {"check_of_the_relaxation_energy": {"method": "r²SCAN in VASP, on its own structures, corrected for each cell's size", "in_the_first_supercell_at_one_k_point_eV": 0.13, "in_96_atoms_with_four_k_points_eV": 0.1}, "charge_before": -1, "captures": "electron", "zero_phonon_line_eV": 1.12, "relaxation_energy_eV": 0.14, "mean_phonon_energy_meV": 33, "huang_rhys_factor": 4.2, "classical_barrier_to_nonradiative_capture_eV": 1.79, "emission_peak_if_radiative_eV": 0.98, "emission_width_at_300_K_eV": 0.21}}}}, "agreement": "The functionals r²SCAN and HSE06 agree that this defect can turn negative (an acceptor level), but not on whether it can also turn positive (a donor level): in r²SCAN it is stable at a charge of 0, −1 and −2; in HSE06 at +1, 0, −1 and −2. A level counts here however deep it is, and needn't dope the crystal. In r²SCAN a state at a disputed charge isn't counted, so that difference may not be real. Further charges may be stable in r²SCAN. The defect has no settled list of charges in DD-RSH-CAM. Of the levels that can be compared, (0/−1) differs most: r²SCAN, HSE06 and DD-RSH-CAM put it 20%, 26% and 28% of the way up their gaps, and differ by 8% of the gap. Levels that aren't settled in DD-RSH-CAM are left out of this comparison, and may differ more. These results aren't independent: the hybrids start from r²SCAN's structures and spins, or from each other's, and try no other charge, and r²SCAN takes HSE06's band edges.", "formation_energy_from_the_elements_in_mid_gap": {"about": "The guest comes from its element at 0 K, and any atom that it replaces returns to its own, so no compound limits their chemical potentials. The Fermi level is in the middle of HSE06's gap, and each method has its own lowest charge there. The elements have r²SCAN's structures and magnetic orders in each method, but for weak moments and moves worth under 0.05 eV, and any change that r²SCAN found in a larger supercell is added in each. Unless it's noted otherwise, the r²SCAN and rev-vdW-DF2 values are VASP's, shifted by our DFT code's difference from it on single points in r²SCAN. The HSE06 value comes from the same code and supercells as its levels, with no dispersion forces. The rev-vdW-DF2 value comes from single points in VASP on r²SCAN's structures and spins, at each charge within 0.5 eV of the lowest in r²SCAN. HSE06's and rev-vdW-DF2's formation energies haven't been checked against measurements. The charge in mid-gap is −1 in r²SCAN, −2 in HSE06, −1 in rev-vdW-DF2.", "r²SCAN": {"program": "VASP, shifted towards our DFT code", "charge": -1, "energy_eV": 2.77}, "HSE06": {"program": "our DFT code", "charge": -2, "energy_eV": 2.77, "by_charge_with_fermi_level_at_valence_band_top_eV": {"+1": 3.26, "0": 3.29, "−1": 3.78, "−2": 4.62}}, "rev-vdW-DF2": {"program": "VASP, shifted towards our DFT code", "charge": -1, "energy_eV": 2.57}, "agreement": {"on_the_sign": "they agree", "spread_eV": 0.2, "spread_as_percent_of_the_mean_size": 7}}, "explaining_quantities": {"about": "These are for the first supercell, and the charges that came out stable, except those whose energy is only an estimate. Each functional relaxes from the last one's structure, and stops once it's predicted to gain under 8 meV more (16 in r²SCAN, after its first step), so distances may be a few hundredths of an Å off its own minimum, or still the last one's. One k-point can split bonds that should be equal, by as much as 6% for a soft centre in a narrow gap, and so a splitting of that size doesn't show a real distortion. A guest's move off its site may be false too. Orbitals are Kohn–Sham ones at the supercell's one k-point, which misses the band edges, and count from that functional's own valence-band top with no correction for the cell's charge, so they aren't transition levels. The nearest atoms needn't all be bonded.", "host_band_edges_on_r²SCAN's_structure_with_the_mean_potentials_aligned": {"r²SCAN": {"valence_band_top_eV": 0.0, "conduction_band_bottom_eV": 1.45}, "HSE06": {"valence_band_top_eV": -0.2, "conduction_band_bottom_eV": 1.65}}, "host_static_permittivity_in_r²SCAN_principal_values": [11.8, 11.8, 11.8], "r²SCAN": {"moments_and_shares": "within VASP's atomic spheres", "nearest_atoms_of_the_replaced_atom_Å": {"As": [2.45, 2.45, 2.46, 2.45]}, "by_charge": {"0": {"nearest_atoms_Å": {"As": [2.51, 2.52, 2.56, 2.56]}, "guest_off_its_site_Å": 0.05, "largest_move_of_a_host_atom_Å": 0.12, "the_cell's_moment_μB": 2, "moment_on_the_guest_μB": 0.2, "highest_filled_orbital": {"eV": 0.1, "percent_on_the_guest": 11}, "lowest_empty_orbital": {"eV": 0.27, "percent_on_the_guest": 21}}, "-1": {"nearest_atoms_Å": {"As": [2.52, 2.53, 2.54, 2.54]}, "guest_off_its_site_Å": 0.01, "largest_move_of_a_host_atom_Å": 0.11, "the_cell's_moment_μB": 1, "moment_on_the_guest_μB": 0.11, "highest_filled_orbital": {"eV": 0.24, "percent_on_the_guest": 15}, "lowest_empty_orbital": {"eV": 0.53, "percent_on_the_guest": 20}}, "-2": {"nearest_atoms_Å": {"As": [2.52, 2.52, 2.53, 2.53]}, "guest_off_its_site_Å": 0.02, "largest_move_of_a_host_atom_Å": 0.08, "the_cell's_moment_μB": 0, "highest_filled_orbital": {"eV": 0.51, "percent_on_the_guest": 22}, "lowest_empty_orbital": {"eV": 2.22, "percent_on_the_guest": 1}}}}, "HSE06": {"moments_and_shares": "Hirshfeld's and Voronoi's, in our DFT code", "nearest_atoms_of_the_replaced_atom_Å": {"As": [2.45, 2.45, 2.46, 2.45]}, "by_charge": {"+1": {"nearest_atoms_Å": {"As": [2.56, 2.57, 2.57, 2.58]}, "guest_off_its_site_Å": 0.03, "largest_move_of_a_host_atom_Å": 0.13, "the_cell's_moment_μB": 3, "moment_on_the_guest_μB": 0.39, "highest_filled_orbital": {"eV": -0.05, "percent_on_the_guest": 5}, "lowest_empty_orbital": {"eV": 0.41, "percent_on_the_guest": 14}}, "0": {"no_atom_moved_in_this_functional": true, "nearest_atoms_Å": {"As": [2.51, 2.52, 2.56, 2.56]}, "guest_off_its_site_Å": 0.05, "largest_move_of_a_host_atom_Å": 0.12, "the_cell's_moment_μB": 2, "moment_on_the_guest_μB": 0.27, "highest_filled_orbital": {"eV": 0.03, "percent_on_the_guest": 6}, "lowest_empty_orbital": {"eV": 0.55, "percent_on_the_guest": 14}}, "-1": {"no_atom_moved_in_this_functional": true, "nearest_atoms_Å": {"As": [2.52, 2.53, 2.54, 2.54]}, "guest_off_its_site_Å": 0.01, "largest_move_of_a_host_atom_Å": 0.11, "the_cell's_moment_μB": 1, "moment_on_the_guest_μB": 0.14, "highest_filled_orbital": {"eV": 0.17, "percent_on_the_guest": 8}, "lowest_empty_orbital": {"eV": 0.8, "percent_on_the_guest": 14}}, "-2": {"nearest_atoms_Å": {"As": [2.52, 2.52, 2.53, 2.53]}, "guest_off_its_site_Å": 0.02, "largest_move_of_a_host_atom_Å": 0.08, "the_cell's_moment_μB": 0, "highest_filled_orbital": {"eV": 0.41, "percent_on_the_guest": 12}, "lowest_empty_orbital": {"eV": 2.58, "percent_on_the_guest": 1}}}}, "DD-RSH-CAM": {"moments_and_shares": "Hirshfeld's and Voronoi's, in our DFT code", "nearest_atoms_of_the_replaced_atom_Å": {"As": [2.45, 2.45, 2.45, 2.45]}, "by_charge": {"+1": {"is_settled": false, "nearest_atoms_Å": {"As": [2.57, 2.57, 2.58, 2.58]}, "guest_off_its_site_Å": 0.03, "largest_move_of_a_host_atom_Å": 0.14, "the_cell's_moment_μB": 3, "moment_on_the_guest_μB": 0.35, "highest_filled_orbital": {"eV": -0.05, "percent_on_the_guest": 5}, "lowest_empty_orbital": {"eV": 0.53, "percent_on_the_guest": 13}}, "0": {"is_settled": false, "nearest_atoms_Å": {"As": [2.52, 2.53, 2.58, 2.58]}, "guest_off_its_site_Å": 0.06, "largest_move_of_a_host_atom_Å": 0.13, "the_cell's_moment_μB": 2, "moment_on_the_guest_μB": 0.24, "highest_filled_orbital": {"eV": 0.02, "percent_on_the_guest": 5}, "lowest_empty_orbital": {"eV": 0.68, "percent_on_the_guest": 13}}, "-1": {"is_settled": false, "nearest_atoms_Å": {"As": [2.53, 2.53, 2.55, 2.56]}, "guest_off_its_site_Å": 0.01, "largest_move_of_a_host_atom_Å": 0.13, "the_cell's_moment_μB": 1, "moment_on_the_guest_μB": 0.12, "highest_filled_orbital": {"eV": 0.16, "percent_on_the_guest": 7}, "lowest_empty_orbital": {"eV": 0.92, "percent_on_the_guest": 12}}, "-2": {"is_settled": false, "nearest_atoms_Å": {"As": [2.53, 2.53, 2.54, 2.54]}, "guest_off_its_site_Å": 0.02, "largest_move_of_a_host_atom_Å": 0.1, "the_cell's_moment_μB": 0, "highest_filled_orbital": {"eV": 0.4, "percent_on_the_guest": 11}, "lowest_empty_orbital": {"eV": 2.65, "percent_on_the_guest": 1}}}}}, "structure": {"host": {"relaxed_in": "r²SCAN", "relaxed_by": "our DFT code", "cell": {"a": 4.014, "c": 5.669}, "sites": [["Ga", "1a", 0, 0, 0], ["Al", "1c", 0.5, 0.5, 0.5], ["As", "2g", 0, 0.5, 0.2507]], "starting_structure": "an ordered model of a disordered alloy, made by putting other elements into a structure from the Materials Project or the Crystallography Open Database and relaxing it with the learned potential PET-OMat"}, "defect_in_r²SCAN": {"supercell_vectors_Å": [[-4.014, -8.028, -5.669], [4.014, -8.028, 5.669], [-8.028, 4.014, 5.669]], "the_16_nearest_atoms_from_the_guest_by_charge_Å": {"0": [["As", -2.11, 0.01, -1.36], ["As", 2.13, 0.0, -1.35], ["As", 0.01, 2.06, 1.51], ["As", 0.01, -2.07, 1.51], ["Ga", 2.01, 2.0, -2.76], ["Ga", 2.01, -2.0, -2.76], ["Ga", -2.03, -1.98, -2.77], ["Ga", -2.04, 1.99, -2.78], ["Al", 0.01, -4.02, 0.03], ["Al", -0.02, 4.02, 0.04], ["Ga", -2.01, 2.0, 2.88], ["Ga", -2.01, -2.01, 2.88], ["Ga", 2.01, -2.01, 2.88], ["Ga", 2.02, 2.01, 2.88], ["Al", -4.08, 0.0, 0.03], ["Al", 4.08, 0.0, 0.05]], "-1": [["As", -2.07, -0.01, -1.45], ["As", 2.08, 0.0, -1.44], ["As", 0.0, -2.03, 1.53], ["As", 0.01, 2.03, 1.53], ["Al", 0.0, 3.95, 0.01], ["Al", 0.01, -3.96, 0.02], ["Ga", -2.05, 1.96, -2.84], ["Ga", 2.04, 1.96, -2.84], ["Al", -4.01, -0.01, -0.04], ["Ga", -2.03, -1.99, -2.84], ["Al", 4.02, 0.01, -0.01], ["Ga", 2.05, -1.97, -2.84], ["Ga", -2.0, 2.02, 2.87], ["Ga", -2.01, -2.02, 2.88], ["Ga", 2.0, -2.04, 2.88], ["Ga", 2.02, 2.03, 2.88]], "-2": [["As", -2.06, -0.01, -1.45], ["As", 2.07, 0.01, -1.44], ["As", 0.0, -2.05, 1.49], ["As", 0.01, 2.06, 1.48], ["Al", 0.0, -3.98, 0.07], ["Al", -0.02, 3.99, 0.06], ["Ga", 2.03, 1.98, -2.83], ["Al", -4.0, 0.0, -0.04], ["Ga", 2.05, -1.96, -2.82], ["Al", 4.01, 0.03, -0.01], ["Ga", -2.06, 1.97, -2.82], ["Ga", -2.06, -1.98, -2.82], ["Ga", -1.97, 2.05, 2.85], ["Ga", -1.98, -2.03, 2.86], ["Ga", 1.97, -2.04, 2.87], ["Ga", 1.97, 2.07, 2.86]]}}}, "notes": {"on all the methods": ["Charges from +2 to −4 were calculated, in a supercell of 48 atoms whose images lie 10.6 Å apart. There, at one mean-value k-point, away from Γ, VASP relaxed 61 defect structures with PBEsol, and then, with r²SCAN, the best at each charge that the defect held. A relaxation stops, often at its first step in the second functional, once it is predicted to gain under 4 meV more in the first or 8 meV in the second (16 after its first step), and that gain is counted. One that runs out of steps may have up to 50 meV left. The size correction (after Kumagai and Oba) uses a static permittivity of 11.8. Of the structures in PBEsol, 36 began from random distortions, at charges of +2, +1, 0, −1 and −2. Where PBEsol left other forms near the best there, the lowest few were relaxed in r²SCAN too. That stage found no clearly lower state that is counted.", "Only the nearest neighbours are listed, so longer bonds may be left out.", "Every value leaves out spin–orbit coupling, which in r²SCAN narrows the host's gap by 0.10 eV (7%).", "The host was relaxed with its symmetry kept. On a coarser k-mesh that both codes took, VASP's gap with the supercell's PAW files differs from our DFT code's in HSE06 by −0.003 eV (−0.2%), and in DD-RSH-CAM by −0.003 eV (−0.2%).", "DD-RSH-CAM's share of exact exchange comes from the electronic permittivity in r²SCAN, and wasn't made self-consistent. Fitted to the screening in the random-phase approximation on r²SCAN's bands, its inverse range is 1.20 Å⁻¹.", "The search can still miss a lower structure. In 91 settled defects of a random sample, twelve further random starting structures at each charge that they held lowered the least energy at some Fermi level by over 0.1 eV in 11, in r²SCAN's first supercell. The median of those falls was 0.4 eV (17% of the gap), and the largest 1.9 eV. Counting unstable charges too, 27 of 424 states fell by over 0.1 eV. This record's values include no such further random structures.", "To scale any error here, 0.1 eV is 5.4% of this crystal's gap in HSE06. The tests and other runs of ours that the methods' notes cite mostly used earlier builds of the programs."], "on r²SCAN": ["Aligned by the mean electrostatic potential, HSE06's valence-band top lies 0.20 eV below r²SCAN's, and its conduction-band bottom 0.19 eV above r²SCAN's, whose gap is 1.45 eV with the supercell's settings. Unless it is said below, a deep level stays put while those edges move, so its depth changes by that edge's shift.", "With r²SCAN, VASP also relaxed the states that are stable or nearly so in a larger supercell, of 96 atoms whose images lie 13.9 Å apart, and corrected them likewise. That changed their energies by +0.11 eV at +2, +0.09 eV at 0, +0.12 eV at −1 and −0.02 eV at −2. In that cell they and the perfect crystal were last relaxed with four k-points in place of one, which by itself changed their energies by up to 0.06 eV, except that a state with a trapped or a widely spread carrier kept one, and takes that change from a state without it. The results include those changes, while the structures and the relaxation that follows a capture are the first cell's. Any other charge takes the change of the nearest one that was repeated. Counting from the valence-band top, the first cell alone gave (0/−1) at 0.34 eV; (−1/−2) at 1.07 eV. A still larger cell might move (−1/−2) and the formation energy by up to as much again, either way.", "At a charge of 0 the hole has a wide orbital made of the band's own states, so that hole's energy is counted from the valence-band top, and moves with it from r²SCAN to HSE06.", "At a charge of −2, it has 4 As at 2.53 Å, where Al had 4 As at 2.45 Å. At a charge of −1, with one unpaired electron and 56% of the atoms' spin on two As and one Ag, it has 4 As at 2.53 Å, where Al had 4 As at 2.45 Å. At a charge of 0, with two unpaired electrons and 56% of the atoms' spin on one Ag and three As, it has 4 As at 2.51 to 2.56 Å, where Al had 4 As at 2.45 Å.", "These energies put the crystal 4 meV per atom above its competing phases of other formulas, which is within the functional's error, so it is taken as level with them, which narrows the chemical potentials' range or fixes them.", "At a charge of −2 the defect can capture a hole from the valence-band top, which frees 0.93 eV. The atoms then move, by 1.3 amu^½ Å in mass-weighted distance, and give 0.09 eV to phonons, so the emission peaks at 0.84 eV. Of that relaxation, 0.03 eV is the correction for the cell's size, mostly for the ions' polarisation beyond it. The motion and its forces are only those within the cell. They relax too little within the cell for the phonons' energy to be told from noise, but by a classical estimate the band is 0.16 eV wide at half its height at 300 K. As it came, that energy is 32 meV, for a Huang–Rhys factor of 2.8, which is only for information. The two states' parabolas cross 2.0 eV up, which is the classical barrier to capture without light. Any error in HSE06's gap passes into these energies. This isn't the light of a transition within Ag's own d or f shells, which wasn't calculated. With so little relaxation the barrier can't be told from noise either. In our tests of an earlier version of this method in GaN, emission peaks were 0.15 to 0.9 eV too low, or 4 to 26% of its gap.", "Where Ag has a partly filled d or f shell, its levels are less sure, since r²SCAN misplaces such a shell.", "These further numbers aren't settled. A state at a charge of +1 isn't counted, since a carrier is too loosely held for this method to be trusted on its energy. If it is counted, then by r²SCAN's own states, at +2, +1, 0, −1 and −2, (+1/0) lies 0.09 eV above the valence-band top. A carrier in a wide orbital is counted from its band edge there, and moves with it from r²SCAN to HSE06. The energy of a hole in a wide orbital depends on the cell. At its one k-point, the perfect crystal's highest filled level lies 0.13 eV below the valence-band top. At a charge of −1 the search for a trapped hole found one that is bound by 1.12 eV, but only 23% of it lies on its leading atom. The distortion that traps the hole costs 0.12 eV, so that its light would peak at 0.61 eV.", "These numbers aren't settled, and are only for information. With the Fermi level at the valence-band top, the formation energy came out at 2.21 eV at a charge of +2.", "With the Fermi level less than 0.16 eV below the conduction-band bottom its energy is below zero, so it would form until it had pushed the Fermi level back.", "The chemical potentials rest on energies at 0 K in r²SCAN, by our DFT code, of the elements, the host and any competing phases, each relaxed within its symmetry and searched for lower magnetic states in small cells. Those phases were picked from lists of known and predicted crystals by earlier calculations and learned potentials' estimates, so one may have been missed. Unmeasured cells that seem to be only the host with a little of the guest weren't counted."], "on HSE06": ["Our DFT code then relaxed the perfect cell and seven of the defect's structures in HSE06, on the same lattice. The perfect cell's atoms hardly moved. The valence-band top and the gap of 1.85 eV are HSE06's by our DFT code for the crystal's own cell, whose atoms were relaxed likewise, but on a k-mesh and with its symmetry kept. That hardly changed the gap.", "At each structure's end our DFT code searched for a lower electronic state, with the net spin free. The atoms were held in that search, so it can miss a state that is lower only once they have moved. For the states that count it found none more than 0.03 eV lower.", "With r²SCAN, VASP also relaxed the states that are stable or nearly so in a larger supercell, of 96 atoms whose images lie 13.9 Å apart, and corrected them likewise. That changed their energies by +0.11 eV at +2, +0.09 eV at 0, +0.12 eV at −1 and −0.02 eV at −2. In that cell they and the perfect crystal were last relaxed with four k-points in place of one, which by itself changed their energies by up to 0.06 eV, except that a state with a trapped or a widely spread carrier kept one, and takes that change from a state without it. HSE06 wasn't run in that cell, and its energies at those charges are given the same changes. A still larger cell might move a level by up to as much again, either way. Any other charge takes the change of the nearest one that was repeated.", "As the Fermi level rises through the gap, the defect's charge goes from +1 to 0, then −1, then −2. (+1/0) lies 0.03 eV above the valence-band top and 1.82 eV below the conduction-band bottom. (0/−1) lies 0.49 eV above the valence-band top and 1.36 eV below the conduction-band bottom. (−1/−2) lies 0.84 eV above the valence-band top and 1.01 eV below the conduction-band bottom.", "Counting from the valence-band top, the study from r²SCAN's energies, in the same gap, has (0/−1) at 0.37 eV; (−1/−2) at 0.93 eV.", "At a charge of −2, it has 4 As at 2.53 Å, where Al had 4 As at 2.45 Å. At a charge of −1, with one unpaired electron and 54% of the atoms' spin on two As and one Ag, it has 4 As at 2.53 Å, where Al had 4 As at 2.45 Å. At a charge of 0, with two unpaired electrons and 53% of the atoms' spin on three As and one Ag, it has 4 As at 2.51 to 2.56 Å, where Al had 4 As at 2.45 Å. At a charge of +1, with three unpaired electrons and 60% of the atoms' spin on four As and one Ag, it has 4 As at 2.57 Å, where Al had 4 As at 2.45 Å.", "The defect's own relaxation in HSE06 gained 0.01 eV at +2, 0.01 eV at +1, 0.00 eV at 0, 0.00 eV at −1 and 0.00 eV at −2.", "At a charge of −1 the defect can capture an electron from the conduction-band bottom, which frees 1.01 eV. The atoms then move, by 1.4 amu^½ Å in mass-weighted distance, and give 0.13 eV to phonons, so the emission peaks at 0.88 eV. Of that relaxation, 0.04 eV is the correction for the cell's size, mostly for the ions' polarisation beyond it. The motion and its forces are only those within the cell. By the forces that set off that motion, the phonons' mean energy is 33 meV, and so the Huang–Rhys factor is 3.9. That makes the band 0.15 eV wide at half its height in the cold, and 0.21 eV at 300 K. The two states' parabolas cross 1.5 eV up, which is the classical barrier to capture without light. Any error in HSE06's gap passes into these energies. Stiff modes rule the phonons' mean energy, so the Huang–Rhys factor is a lower bound. This isn't the light of a transition within Ag's own d or f shells, which wasn't calculated. This hybrid's light, as it's calculated here, wasn't checked against measurement.", "Where Ag has a partly filled d or f shell, its levels are less sure, since its starting structures and spins come from semilocal functionals, and a hybrid too can misplace such a shell.", "The level (+1/0) lies so near the valence-band top that the charge +1 may not be stable.", "The search can miss holes that are trapped on separate anions, and the hybrid was given a further start for them only where its notes say so, on one choice of atoms. So a state with several holes may lie lower than any here, by some tenths of an eV or more, which would move or add levels on the valence band's side."], "on DD-RSH-CAM": ["Our DFT code then relaxed the perfect cell and seven of the defect's structures in DD-RSH-CAM, on the same lattice. The perfect cell's atoms moved by up to 0.01 Å, which gained 0.01 eV, and the defect's structures were given the same moves beforehand. The valence-band top and the gap of 2.01 eV are DD-RSH-CAM's by our DFT code for the crystal's own cell, whose atoms were relaxed likewise, but on a k-mesh and with its symmetry kept. That narrowed the gap by 0.01 eV. DD-RSH-CAM's share of exact exchange falls from 100% at short range to 10% at long range, which is the inverse of the crystal's electronic permittivity, and is half way between at 0.4 Å.", "A carrier is widely spread in the hybrid. In so small a cell such a hole's exchange with itself and the size correction tend to make its level too deep, and it may really be shallow. The levels beside a charge of +1 aren't settled.", "At each structure's end our DFT code searched for a lower electronic state, with the net spin free. The atoms were held in that search, so it can miss a state that is lower only once they have moved. For the states that count it found none more than 0.03 eV lower.", "With r²SCAN, VASP also relaxed the states that are stable or nearly so in a larger supercell, of 96 atoms whose images lie 13.9 Å apart, and corrected them likewise. That changed their energies by +0.11 eV at +2, +0.09 eV at 0, +0.12 eV at −1 and −0.02 eV at −2. In that cell they and the perfect crystal were last relaxed with four k-points in place of one, which by itself changed their energies by up to 0.06 eV, except that a state with a trapped or a widely spread carrier kept one, and takes that change from a state without it. DD-RSH-CAM wasn't run in that cell, and its energies at those charges are given the same changes. A still larger cell might move a level by up to as much again, either way. Any other charge takes the change of the nearest one that was repeated.", "As the Fermi level rises through the gap, the defect's charge seems to go from +1 to 0, then −1, then −2. (+1/0) isn't settled, and came out 0.10 eV above the valence-band top and 1.92 eV below the conduction-band bottom. (0/−1) lies 0.56 eV above the valence-band top and 1.46 eV below the conduction-band bottom. (−1/−2) lies 0.89 eV above the valence-band top and 1.12 eV below the conduction-band bottom.", "Counting from the valence-band top, the study from r²SCAN's energies, in HSE06's gap of 1.8 eV, has (0/−1) at 0.37 eV; (−1/−2) at 0.93 eV. That puts (0/−1) 1.48 eV and (−1/−2) 0.91 eV below HSE06's conduction-band bottom.", "At a charge of −2, it has 4 As at 2.53 Å, where Al had 4 As at 2.45 Å. At a charge of −1, with one unpaired electron and 54% of the atoms' spin on two As and one Ag, it has 4 As at 2.53 to 2.56 Å, where Al had 4 As at 2.45 Å. At a charge of 0, with two unpaired electrons and 53% of the atoms' spin on three As and one Ag, it has 4 As at 2.52 to 2.58 Å, where Al had 4 As at 2.45 Å. At a charge of +1, with three unpaired electrons and 60% of the atoms' spin on four As and one Ag, it has 4 As at 2.58 Å, where Al had 4 As at 2.45 Å.", "The defect's own relaxation in DD-RSH-CAM gained 0.02 eV at +2, 0.01 eV at +1, 0.01 eV at 0, 0.01 eV at −1 and 0.01 eV at −2. At a charge of +1 a carrier has a wide orbital, which in so small a cell gains up to 0.19 eV too much by exchange with itself, so it may be bound that much less.", "At a charge of −1 the defect can capture an electron from the conduction-band bottom, which frees 1.12 eV. The atoms then move, by 1.5 amu^½ Å in mass-weighted distance, and give 0.14 eV to phonons, so the emission peaks at 0.98 eV. Of that relaxation, 0.04 eV is the correction for the cell's size, mostly for the ions' polarisation beyond it. The motion and its forces are only those within the cell. By the forces that set off that motion, the phonons' mean energy is 33 meV, and so the Huang–Rhys factor is 4.2. That makes the band 0.16 eV wide at half its height in the cold, and 0.21 eV at 300 K. The two states' parabolas cross 1.8 eV up, which is the classical barrier to capture without light. Any error in DD-RSH-CAM's gap passes into these energies. Stiff modes rule the phonons' mean energy, so the Huang–Rhys factor is a lower bound. This isn't the light of a transition within Ag's own d or f shells, which wasn't calculated. This hybrid's light, as it's calculated here, wasn't checked against measurement.", "Where Ag has a partly filled d or f shell, its levels are less sure, since its starting structures and spins come from semilocal functionals, and a hybrid too can misplace such a shell.", "The search can miss holes that are trapped on separate anions, and the hybrid was given a further start for them only where its notes say so, on one choice of atoms. So a state with several holes may lie lower than any here, by some tenths of an eV or more, which would move or add levels on the valence band's side."]}, "run_times": ["HSE06 single point, with a search for lower states, in our DFT code (48 atoms): 12 s on one H200.", "HSE06 relaxation, with a search for lower states, in our DFT code (48 atoms): 17 s on one H200.", "HSE06 band edges of the host in our DFT code, 2 runs (4 atoms): 5 to 9 s each on 16 vCPUs (AMD EPYC).", "HSE06 relaxation of the host's own cell in our DFT code (4 atoms): 9 s on 8 vCPUs (AMD EPYC).", "HSE06 relaxation, with a search for lower states, in our DFT code, 7 runs (48 atoms): 177 to 1,180 s each on 8 vCPUs (AMD EPYC).", "DD-RSH-CAM single point, with a search for lower states, in our DFT code (48 atoms): 21 s on one H200.", "DD-RSH-CAM relaxation, with a search for lower states, in our DFT code (48 atoms): 13 s on one H100.", "DD-RSH-CAM band edges of the host in our DFT code, 2 runs (4 atoms): 5 to 10 s each on 16 vCPUs (AMD EPYC).", "DD-RSH-CAM relaxation of the host's own cell in our DFT code (4 atoms): 11 s on 8 vCPUs (AMD EPYC).", "DD-RSH-CAM relaxation, with a search for lower states, in our DFT code, 7 runs (48 atoms): 210 to 2,366 s each on 8 vCPUs (AMD EPYC, Intel Xeon).", "HSE06 single point, with a search for lower states, in our DFT code (48 atoms): 152 s on 8 vCPUs (Intel Xeon).", "DD-RSH-CAM single point, with a search for lower states, in our DFT code (48 atoms): 97 s on 8 vCPUs (Intel Xeon).", "HSE06 single point of a reference in our DFT code, 2 runs (1 atoms): 9 s each on 8 vCPUs (AMD EPYC).", "r²SCAN single point, with a search for lower states, in our DFT code, 4 runs (48 atoms): 42 to 151 s each on 8 vCPUs (AMD EPYC, Intel Xeon).", "r²SCAN single point of a reference in our DFT code, 2 runs (1 atoms): 3 to 5 s each on 8 vCPUs (AMD EPYC)."]}